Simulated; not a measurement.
{"formula": "CaBiCoO5", "space_group": "P2_1/c", "property": "electronic permittivity and Born charges", "method": {"name": "HSE06 perturbation theory, with the ions held, on the structure from r²SCAN+U (U = 2.3 eV on Co), in its magnetic order", "program": "dft", "known_error": "In our tests of HSE06 on 15 magnetic insulators, beside four in which it gave no value or didn't finish, the electronic permittivity was typically 6% from the measured one, and no crystal's mean error was much over 10%, except in two compounds of Eu, whose values were 20 and 51% too high."}, "notes": ["The indices and the reflectance, at normal incidence, hold well below the gap and above the vibrations, and the polarisability is by Clausius and Mossotti's relation. A single permittivity is a mean over directions, and the single index and the reflectance follow from the mean electronic permittivity. The principal indices are listed lowest first, and the birefringence is their spread.", "Tensors have x along a and y in the plane of a and b, and a Born tensor is that of the atom at its site's listed position, with a row for each direction of the field. An element's sites are numbered in the structure's order.", "The structure's stability wasn't tested in HSE06.", "The values leave out spin–orbit coupling.", "The remaining notes are on the crystal's structure and ground state.", "In our tests on oxides, the gap in r²SCAN with a U missed measured ones by 0.5 eV on average, and was about as often too wide as too narrow.", "r²SCAN+U can choose the wrong magnetic order, or give one to a crystal that really has none."], "caution": "Some of these results are doubtful; see the notes after them.", "values": {"electronic_permittivity": 4.22, "refractive_index": 2.05, "principal_refractive_indices": [1.788, 2.134, 2.213], "birefringence": 0.425, "reflectance_below_the_gap": 0.119, "electronic_polarisability_Å3_per_formula_unit": 15.0, "electronic_permittivity_tensor": [[3.34, 0, -0.41], [0, 4.9, 0], [-0.41, 0, 4.41]], "born_charges_e": [{"site": "Ca", "mean": 2.64, "tensor": [[3.42, 0.05, 0.35], [0.01, 2.09, 0.05], [0.37, -0.22, 2.4]]}, {"site": "Bi", "mean": 4.59, "tensor": [[3.12, -0.04, -0.99], [0.93, 5.15, 0.1], [-0.91, 0.23, 5.5]]}, {"site": "Co", "mean": 2.89, "tensor": [[1.92, -0.34, -0.69], [0.23, 3.44, 0.02], [-1.17, 0.7, 3.3]]}, {"site": "O1", "mean": -1.83, "tensor": [[-1.45, -0.44, -0.31], [-0.3, -2.42, -0.11], [-0.17, 0.04, -1.61]]}, {"site": "O2", "mean": -2.06, "tensor": [[-1.91, -0.12, 0.6], [-0.05, -2.08, 0.83], [0.86, 0.85, -2.21]]}, {"site": "O3", "mean": -2.18, "tensor": [[-2.04, -0.11, 0.58], [-0.22, -2.0, 0.44], [0.42, 0.59, -2.5]]}, {"site": "O4", "mean": -2.29, "tensor": [[-1.5, 0.23, 0.8], [0.25, -1.88, -0.45], [0.97, -0.63, -3.49]]}, {"site": "O5", "mean": -1.75, "tensor": [[-1.56, -0.34, -0.35], [0.11, -2.31, 0.07], [-0.37, 0.19, -1.38]]}]}, "structure": {"cell": {"a": 5.816, "b": 10.404, "c": 8.397, "beta": 106.98}, "sites": [["Ca", "4e", 0.0304, 0.0987, 0.1808], ["Bi", "4e", 0.4901, 0.1017, 0.8465], ["Co", "4e", 0.3847, 0.6176, 0.0561], ["O", "4e", 0.2197, 0.7219, 0.5252], ["O", "4e", 0.2412, 0.5249, 0.1897], ["O", "4e", 0.2826, 0.044, 0.0129], ["O", "4e", 0.3434, 0.556, 0.845], ["O", "4e", 0.3393, 0.2173, 0.3257]], "relaxed_in": "r²SCAN+U (U = 2.3 eV on Co)", "starting_structure": "a calculated one from the Materials Project"}, "ground_state": {"method": "r²SCAN+U", "program": "dft", "energy_above_hull_meV_per_atom": 113, "magnetic_order": "antiferromagnetic", "kind_of_order_is_decided_in_this_method": false}, "notes_on_the_results": {"notes": ["Where the gap without exact exchange is narrow or closed, as it is here, HSE06's electronic permittivity can be far off. In our test on PbS, as HSE06 relaxed it, it was 24% too low."]}, "run_times": {"this_property": ["HSE06 single point (32 atoms, 12 k-points, spin-polarised): 15 min on 16 vCPUs (Intel Xeon).", "HSE06 DFPT permittivity and Born charges with their ground state (32 atoms, 12 k-points, further k-points of its own for the field's response, spin-polarised): 8.2 min on 32 vCPUs (AMD EPYC).", "Together these used 8.3 vCPU-hours."]}}